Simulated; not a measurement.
{"formula": "GaS", "space_group": "Pnnm", "property": "orbital make-up of the electronic states", "method": {"name": "r²SCAN, with Löwdin's projections of the states", "program": "our DFT code", "known_error": "In our tests on 61 crystals, our DFT code and VASP agreed within 0.05 eV on a centre and 1 point on a share nine times in ten, but another choice of orbitals often changes a share by 10 to 60% of itself, and typically moves a centre by 0.1 eV, or by 0.3 for an early metal's d and 0.7 for a metal's p."}, "notes": ["Our DFT code projects the states on free atoms' orbitals, made orthogonal by Löwdin's method, and our own script averages over energy, so counts and shares are approximate.", "A shell's centre is the mean energy of the middle 80% of its filled states, over all its element's atoms, and its marks are the means around their 10% and 90% points. Its count includes its share of the bonds, so a formally empty shell has one too.", "Energies are from the valence-band top, and states are counted down to −17 eV. A shell may have gaps between its marks, so its centre is a mean and needn't be a level. Weight in a distant band can pull a mark far out, and the centre too.", "The shares of the highest filled and the lowest empty state are means over any states that are degenerate with them. Those within 0.3 eV can differ, since a flatter band nearby can outweigh that state.", "The rest of the states lies in shells that aren't named, such as most elements' outer s, or in no orbital, as between the atoms.", "The remaining notes are on the crystal's structure and ground state.", "The gap in r²SCAN is typically 20 to 30% too narrow, by our tests."], "values": {"filled_shells": {"Ga 4s": {"electrons_per_atom": 1.0, "centre_eV": -6.85, "lower_mark_eV": -13.0, "upper_mark_eV": -2.4}, "Ga 4p": {"electrons_per_atom": 1.7, "centre_eV": null, "lower_mark_eV": null, "upper_mark_eV": -1.2}, "S 3p": {"electrons_per_atom": 4.6, "centre_eV": -3.1, "lower_mark_eV": -6.5, "upper_mark_eV": -1.1}}, "shares_within_0.3_eV_of_the_valence_band_top_percent": {"S 3p": 67, "Ga 4p": 23, "Ga 4s": 6, "the rest": 4}, "shares_within_0.3_eV_of_the_conduction_band_bottom_percent": {"Ga 4p": 36, "Ga 4s": 25, "S 3p": 18, "the rest": 20}, "shares_of_the_highest_filled_state_percent": {"S 3p": 70, "Ga 4p": 20, "Ga 4s": 5, "the rest": 5}, "shares_of_the_lowest_empty_state_percent": {"Ga 4p": 34, "Ga 4s": 26, "S 3p": 19, "the rest": 20}}, "structure": {"cell": {"a": 5.473, "b": 9.137, "c": 3.653}, "sites": [["Ga", "4g", 0.079, 0.1258, 0], ["S", "4g", 0.1691, 0.6664, 0]], "relaxed_in": "r²SCAN", "starting_structure": "a calculated one from the Alexandria database"}, "ground_state": {"method": "r²SCAN", "program": "our DFT code", "energy_above_hull_meV_per_atom": 66, "magnetic_order": "none"}, "notes_on_the_results": {"notes": ["Part of Ga 4p lies far down, among the s bands, which pull its lower mark down to −13.2 eV, and can pull its centre too, which comes out at −4.95 eV, so neither is given as a value.", "The remaining notes are on the crystal's structure and ground state.", "The crystal lies 66 meV per atom above another structure of this formula, a measured one (COD 9008966) in space group P6_3/mmc."]}, "run_times": {"this_property": ["Our DFT code, r²SCAN single point with density of states (8 atoms, 105 k-points, 900-point k-mesh for the density of states): 10 s on 16 vCPUs (AMD EPYC)."]}}